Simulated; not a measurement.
{"formula": "Cs2Zn3RhF12", "space_group": "R-3m", "property": "band gap", "method": {"name": "HSE06, without phonons or spin–orbit coupling", "program": "dft", "known_error": "In our one test on a magnet of a 4d or 5d metal HSE06's gap was about 2 eV wider than the measured one, and in 44 magnetic insulators of 3d metals it missed by 0.7 eV on average."}, "notes": ["The least direct gap is taken within one spin.", "An atomic sphere holds only a third to three quarters of a 4d or 5d ion's spin.", "Coordinates of k are in the reciprocal axes of the conventional cell.", "The remaining notes are on the crystal's structure and ground state.", "Without a U, r²SCAN can turn an insulating oxide or halide with moments into a metal.", "r²SCAN can give a metal moments that are too large, or that the real one lacks, and can choose the wrong order."], "caution": "The crystal's structure or ground state is in some doubt; see the notes after the results.", "structure": {"cell": {"a": 7.298, "c": 18.735}, "sites": [["Cs", "6c", 0, 0, 0.3883], ["Zn", "9d", 0.5, 0, 0.5], ["Rh", "3a", 0, 0, 0], ["F", "18h", 0.1277, 0.8723, 0.944], ["F", "18h", 0.1303, 0.8697, 0.1886]], "relaxed_in": "r²SCAN", "starting_structure": "a calculated one from the Alexandria database"}, "values": {"band_gap_eV": 1.22, "gap_type": "indirect, but nearly direct", "valence_top_at": "Γ", "conduction_bottom_at": "zone-boundary point k = (0, 0.5, 1)", "least_direct_gap_eV": 1.24, "least_direct_gap_at": "zone-boundary point k = (0, 0, 1.5)", "sizes_of_the_largest_moments_within_atomic_spheres_μB": {"Rh": 0.63}}, "ground_state": {"method": "r²SCAN", "program": "dft", "energy_above_hull_meV_per_atom": 29, "band_gap_eV": 0.0, "magnetic_order": "ferromagnetic", "kind_of_order_is_decided_in_this_method": false}, "notes_on_the_results": {"notes": ["Both edges belong to the minority spin.", "The structure was relaxed as a metal's, since r²SCAN leaves it no gap.", "The remaining notes are on the crystal's structure and ground state.", "The magnetic order is undecided, since the lowest states are too close to rank with confidence. The spins lie 7.3 Å or more apart and hardly couple, so they would be paramagnetic at all but the lowest temperatures.", "A distortion to a lower symmetry strains the crystal by up to 0.3% and shifts atoms by up to 0.04 Å, which is averaged out in the structure that is given.", "The ground state's Fermi level lies about 0.1 eV below a gap of about 2.3 eV, with 1 hole between them for every 18 atoms.", "The ground state leaves out spin–orbit coupling, which is strong on Rh, and can change or remove the moments, and with them the order and any gap."]}, "run_times": {"this_property": ["HSE06 single point with band energies, 2 runs (18 atoms, 60 k-points, spin-polarised): 91 s (bands at 7 k-points) and 2.1 min (bands at 5 k-points) on 16 vCPUs (Intel Xeon)."]}}